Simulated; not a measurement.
{"formula": "Ni2AuAl3", "space_group": "P4/mmm", "property": "orbital make-up of the electronic states", "method": {"name": "r²SCAN, with Löwdin's projections of the states", "program": "our DFT code", "known_error": "In our tests on 61 crystals, our DFT code and VASP agreed within 0.05 eV on a centre and 1 point on a share nine times in ten, but another choice of orbitals often changes a share by 10 to 60% of itself, and typically moves a centre by 0.1 eV, or by 0.3 for an early metal's d and 0.7 for a metal's p."}, "notes": ["Our DFT code projects the states on free atoms' orbitals, made orthogonal by Löwdin's method, and our own script averages over energy, so counts and shares are approximate.", "A shell's centre is the mean energy of the middle 80% of its filled states, over all its element's atoms, and its marks are the means around their 10% and 90% points. Its count includes its share of the bonds, so a formally empty shell has one too.", "Energies are from the Fermi level, and states are counted down to −12 eV, or −17 for Al 3p. A shell may have gaps between its marks, so its centre is a mean and needn't be a level. Weight in a distant band can pull a mark far out, and the centre too.", "Densities of states are of both spins, and are converged to about 5%, except beside narrow peaks and in dips. Those at the Fermi level are averaged over about 0.1 eV, so beside a steep edge they take in its tail.", "The rest of the states lies in shells that aren't named, such as most elements' outer s, or in no orbital, as between the atoms. Most metals' empty p shells aren't projected on, so their neighbours' counts and shares take in part of that weight.", "These states are calculated without spin–orbit coupling, which would split Au 5d."], "structure": {"cell": {"a": 2.906, "c": 9.352}, "sites": [["Ni", "2g", 0, 0, 0.3476], ["Au", "1a", 0, 0, 0], ["Al", "1d", 0.5, 0.5, 0.5], ["Al", "2h", 0.5, 0.5, 0.1998]], "relaxed_in": "r²SCAN", "starting_structure": "a calculated one from the Alexandria database"}, "values": {"filled_shells": {"Ni 3d": {"electrons_per_atom": 9.0, "centre_eV": -2.45, "lower_mark_eV": -4.0, "upper_mark_eV": -1.1}, "Au 5d": {"electrons_per_atom": 9.6, "centre_eV": -6.0, "lower_mark_eV": -7.8, "upper_mark_eV": -3.9}, "Al 3p": {"electrons_per_atom": 2.4, "centre_eV": -4.77, "lower_mark_eV": -8.9, "upper_mark_eV": -1.1}}, "states_at_the_fermi_level_per_eV_per_atom": 0.3, "mean_states_per_eV_per_atom_in_ranges_from_the_fermi_level": {"−1.5 to 0 eV": 0.45, "−0.3 to 0 eV": 0.33, "0 to 0.3 eV": 0.27, "0 to 1.5 eV": 0.24}, "shares_at_the_fermi_level_percent": {"Ni 3d": 41, "Al 3p": 38, "Au 5d": 4, "the rest": 18}, "states_at_the_fermi_level_per_eV_per_atom_of_its_element": {"Ni 3d": 0.36, "Au 5d": 0.066, "Al 3p": 0.22}}, "ground_state": {"method": "r²SCAN", "program": "our DFT code", "energy_above_hull_meV_per_atom": 50, "magnetic_order": "none"}, "notes_on_the_results": {"notes": ["Within 1.5 eV of the Fermi level the density of states, per eV and atom and averaged over about 0.1 eV, is highest (0.68) at −0.80 eV. Within 1.5 eV of the Fermi level it is lowest (0.21) at +1.35 eV."]}, "run_times": {"this_property": ["Our DFT code, r²SCAN single point with density of states (6 atoms, 576 k-points, 3,703-point k-mesh for the density of states): 26 s on 4 vCPUs (AMD EPYC)."]}}